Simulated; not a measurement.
{"material": "Fd-3m Fe₃O₄(100) on Fm-3m Al(100)", "family": "joints between two conductors", "design": {"substrate": "Al", "film": "Fe3O4", "fit": 1}, "method": "One abrupt interface between two stoichiometric slabs in vacuum, at 0 K, with the film strained to the substrate. Indices are on the axes of each space group's standard setting. Each crystal was relaxed beforehand in r²SCAN+rVV10 in VASP. The learned potential PET-MAD ranked its faces and endings, and with D3 chose the arrangement, and but for magnetic metals and some other magnets set the film's thinning and inner displacements and each slab's far face, which DFT holds as they are. r²SCAN+rVV10 in our DFT code (PAW, 480 eV, dipole correction) relaxed up to 6 Å on each side of the interface, and the same atoms of each slab alone, for up to three pairs of endings. The values are those of the pair with the highest work of separation less the cost of its two cuts, which is the potential's less what the bare slabs gain in DFT.", "check_against_measurements": {"summary": "The works were compared with published values for 30 pairs. The 6 pairs of solid elements, whose values rest on estimated surface energies, were 0.27 J/m² off (root mean square), but the 24 of a metal on a carbide, nitride or boride, mostly measured as liquid drops and then raised by 28% (the median by which the solid metals' calculated surface energies exceed their liquids' measured surface tensions), were 1.3 J/m² too high on average, and their differences hardly beat predicting none (1.15 against 1.26 J/m²). The work functions of 41 faces, nearly all of elements, were 0.31 eV off, and 0.11 eV too low on average. Works between other compounds, and the distance, are unchecked. About a fifth of the library was added after this comparison: most of its magnets, ordered alloys and semimetals, every crystal of over 24 atoms, and those with Pr, Nd or a noble gas.", "properties": {"work of separation": {"bar": "missed, with an error in a change of 1.18 J/m², against a bar of 0.45 and 1.44 for predicting no change", "least_change_taken_as_resolved": "1.45 J/m²"}, "contact potential": {"bar": "missed, with an error in a change of 0.41 eV, against a bar of 0.30 and 0.82 for predicting no change", "least_change_taken_as_resolved": "0.45 eV"}}}, "warnings": ["r²SCAN often makes a magnetic metal's moments too large, as it may Fe₃O₄'s.", "Nothing tests how far the two crystals would react in time, or whether this interface could be grown. Other faces, endings or oxygen contents can give very different values."], "caution": "Some of these results are doubtful; see the notes after them.", "substrate": {"formula": "Al", "space_group": "Fm-3m", "lattice_lengths_A": [3.978, 3.978, 3.978], "face": "(100)", "cells_in_the_ending": 1, "outer_planes_before_relaxing": "Al, Al at 2.0 Å", "bare_work_function_eV": 4.38}, "film": {"formula": "Fe3O4", "space_group": "Fd-3m", "lattice_lengths_A": [8.33, 8.33, 8.33], "face": "(100)", "cells_in_the_ending": 1, "outer_planes_before_relaxing": "Fe₂O₄, Fe at 1.1 Å, Fe₂O₄ at 2.1 Å", "on_the_relaxed_bare_face": "each element's outermost atom lies at a depth of 0.0 Å for O and 0.1 Å for Fe", "note": "The lattice lengths are the unstrained crystal's, and the bare levels the strained film's.", "bare_work_function_eV": 4.89}, "fit": "2 cells of Fe₃O₄(100) on 9 of Al(100), with [010] along [011], in 71.2 Å² and 138 atoms; the film is strained by +1.3% and +1.3% in the plane and −1.4% along its normal", "values": {"work_of_separation_J_per_m2": 2.07, "shortest_distance_across_A": 1.78, "contact_potential_eV": 0.51}, "standard_errors": {}, "definitions": {"work_of_separation_J_per_m2": "The energy to part the interface into two relaxed slabs, with the film still strained.", "shortest_distance_across_A": "The shortest distance between an atom of the substrate and one of the film.", "contact_potential_eV": "The film's work function less the substrate's, on the bare faces that join."}, "search": ["the learned potential PET-MAD, with D3's dispersion, relaxed 32 placings of 2 pairs of endings, and has a work of separation of 1.79 J/m² for this one", "Fe₃O₄ ends, before relaxing and in one cell of its face, in Fe₂O₄, Fe at 1.1 Å, Fe₂O₄ at 2.1 Å", "the potential has no spin, and was given V in place of Fe", "in the search, magnetic Fe₃O₄ kept its bulk's structure throughout"], "other_endings": ["in the same DFT with Fe₃O₄ ending in Fe, Fe₂O₄ at 1.0 Å, Fe at 2.1 Å, which ranks 0.48 J/m² behind: contact potential −0.53 eV and work of separation 1.39 J/m², with a bare work function of 3.85 eV for Fe₃O₄ and O–Al nearest across (its joined cell's furthest atom, of Al, moved 0.76 Å)"], "bonding": "shortest distance across 1.78 Å (O–Al, the film's atom first); contacts within 1.17 times their covalent radii and 0.7 Å of both atoms' shortest: O–Al 11.2 per nm² at 1.78–1.90 Å, Fe–Al 2.8 per nm² at 2.53 Å", "magnetism": ["bulk Fe₃O₄ is ferrimagnetic, with 3.8 µB on Fe (opposed) and 3.8 µB on Fe and 4.0 µB for each formula unit, which came lowest from 7 collinear starts in VASP's r²SCAN before it was relaxed, by 116 meV for each magnetic atom; longer and non-collinear orders weren't tried, and the real crystal's may differ", "in our DFT code's spheres, which differ from VASP's, its magnetic atoms nearest the interface have 3.2 to 3.3 µB on Fe, against 3.7 µB on Fe at the bare face; inside the slab they have 3.5 µB on Fe", "with spins started as in the bulk, the joined cell has 48.1 µB, and its parts 54.1"], "moments_of_the_structures_atoms_bohr_magnetons": [0.0, -0.0, -0.0, -0.0, -0.0, -0.03, 0.0, -0.0, -0.01, -0.0, -0.01, -0.0, -0.0, -0.0, -0.0, -0.0, 0.0, -0.0, -0.0, -0.0, -0.0, -0.0, -0.0, -0.0, -0.0, -0.0, -0.0, -0.0, 0.0, -0.0, 0.0, -0.01, -0.01, -0.01, -0.01, -0.0, 0.0, -0.01, -0.01, -0.0, -0.0, 0.0, 0.0, -0.0, -0.0, -0.0, -0.0, -0.03, -0.0, -0.0, -0.0, -0.0, -0.0, -0.0, -2.9, 0.0, -0.02, 3.51, 3.5, 0.14, 0.12, -3.55, 0.09, 0.09, 3.63, 3.64, 0.1, 0.1, -3.55, 0.09, 0.08, 3.62, 3.62, 0.07, 0.07, -3.52, 0.05, 0.05, 3.58, 3.58, 0.06, 0.06, -3.54, 0.04, 0.04, 3.52, 3.56, 0.07, 0.06, -3.51, 0.19, 0.16, 3.32, 3.32, -0.05, 0.01, -2.9, 0.02, 0.0, 3.52, 3.52, 0.14, 0.12, -3.55, 0.09, 0.09, 3.63, 3.64, 0.1, 0.1, -3.55, 0.08, 0.07, 3.62, 3.62, 0.07, 0.06, -3.53, 0.05, 0.05, 3.58, 3.58, 0.04, 0.06, -3.54, 0.03, 0.02, 3.5, 3.54, 0.06, 0.08, -3.51, 0.17, 0.17, 3.27, 3.25, -0.06, 0.01], "structure": {"cell_A": [[8.438, 0.0, 0.0], [0.0, 8.438, 0.0], [0.0, 0.0, 38.4]], "symbols": "Al Al Al Al Al Al Al Al Al Al Al Al Al Al Al Al Al Al Al Al Al Al Al Al Al Al Al Al Al Al Al Al Al Al Al Al Al Al Al Al Al Al Al Al Al Al Al Al Al Al Al Al Al Al Fe O O Fe Fe O O Fe O O Fe Fe O O Fe O O Fe Fe O O Fe O O Fe Fe O O Fe O O Fe Fe O O Fe O O Fe Fe O O Fe O O Fe Fe O O Fe O O Fe Fe O O Fe O O Fe Fe O O Fe O O Fe Fe O O Fe O O Fe Fe O O Fe O O Fe Fe O O", "substrate_atoms": 54, "positions_from_the_learned_potential_A": [[1.4, 1.4, 7.42], [8.44, 8.44, 9.45], [1.41, 1.41, 11.46], [0.04, 8.39, 13.43], [1.43, 1.5, 15.52], [8.16, 0.31, 17.13], [1.4, 4.22, 7.42], [8.44, 2.81, 9.45], [1.41, 4.22, 11.46], [0.04, 2.85, 13.44], [1.42, 4.23, 15.62], [0.18, 3.03, 18.05], [1.4, 7.03, 7.42], [8.44, 5.62, 9.45], [1.41, 7.03, 11.46], [0.01, 5.64, 13.52], [1.39, 7.08, 15.5], [8.42, 6.09, 17.8], [4.22, 1.4, 7.42], [2.81, 8.44, 9.45], [4.22, 1.41, 11.46], [2.8, 8.44, 13.51], [4.18, 1.33, 15.54], [2.39, 0.16, 17.78], [4.22, 4.22, 7.42], [2.81, 2.81, 9.45], [4.22, 4.22, 11.46], [2.82, 2.82, 13.52], [4.26, 4.21, 15.5], [3.28, 2.8, 17.8], [4.22, 7.03, 7.42], [2.81, 5.62, 9.45], [4.22, 7.03, 11.46], [2.82, 5.64, 13.51], [4.22, 7.03, 15.69], [2.75, 5.57, 17.49], [7.03, 1.4, 7.42], [5.62, 8.44, 9.45], [7.03, 1.41, 11.46], [5.57, 8.38, 13.46], [7.02, 1.39, 15.12], [5.0, 7.8, 18.61], [7.03, 4.22, 7.42], [5.62, 2.81, 9.45], [7.03, 4.22, 11.46], [5.58, 2.85, 13.43], [7.12, 4.24, 15.51], [5.94, 2.52, 17.13], [7.03, 7.03, 7.42], [5.62, 5.62, 9.45], [7.03, 7.03, 11.46], [5.62, 5.62, 13.51], [6.95, 6.98, 15.54], [5.78, 5.2, 17.77], [0.77, 7.8, 30.98], [6.01, 6.79, 29.99], [3.98, 0.38, 29.99], [6.05, 0.42, 29.95], [3.94, 6.75, 29.95], [1.87, 6.71, 29.91], [3.9, 4.68, 29.91], [2.88, 1.48, 28.93], [3.9, 6.71, 27.94], [6.09, 0.46, 27.94], [8.16, 0.42, 27.9], [6.05, 2.53, 27.9], [3.98, 2.57, 27.86], [1.79, 0.38, 27.86], [4.99, 7.8, 26.87], [1.79, 6.79, 25.89], [3.98, 4.6, 25.89], [1.83, 0.42, 25.85], [3.94, 2.53, 25.85], [6.09, 6.71, 25.81], [3.9, 0.46, 25.81], [2.88, 5.69, 24.82], [3.9, 2.49, 23.83], [1.87, 0.46, 23.83], [3.94, 0.42, 23.79], [6.05, 6.75, 23.79], [3.98, 6.79, 23.76], [6.01, 0.38, 23.76], [4.99, 3.58, 22.77], [6.01, 6.79, 21.78], [3.98, 0.38, 21.78], [6.05, 0.42, 21.74], [3.94, 6.75, 21.74], [1.87, 6.71, 21.7], [8.12, 0.46, 21.7], [2.88, 1.48, 20.72], [3.9, 6.71, 19.73], [6.09, 0.46, 19.73], [8.16, 0.42, 19.69], [6.05, 2.53, 19.69], [3.98, 2.57, 19.65], [1.79, 0.38, 19.65], [4.99, 3.58, 30.98], [1.79, 2.57, 29.99], [8.2, 4.6, 29.99], [1.83, 4.64, 29.95], [8.16, 2.53, 29.95], [6.09, 2.49, 29.91], [8.12, 0.46, 29.91], [7.1, 5.69, 28.93], [8.12, 2.49, 27.94], [1.87, 4.68, 27.94], [3.94, 4.64, 27.9], [1.83, 6.75, 27.9], [8.2, 6.79, 27.86], [6.01, 4.6, 27.86], [0.77, 3.58, 26.87], [6.01, 2.57, 25.89], [8.2, 0.38, 25.89], [6.05, 4.64, 25.85], [8.16, 6.75, 25.85], [1.87, 2.49, 25.81], [8.12, 4.68, 25.81], [7.1, 1.48, 24.82], [8.12, 6.71, 23.83], [6.09, 4.68, 23.83], [8.16, 4.64, 23.79], [1.83, 2.53, 23.79], [8.2, 2.57, 23.76], [1.79, 4.6, 23.76], [0.77, 7.8, 22.77], [1.79, 2.57, 21.78], [8.2, 4.6, 21.78], [1.83, 4.64, 21.74], [8.16, 2.53, 21.74], [6.09, 2.49, 21.7], [3.9, 4.68, 21.7], [7.1, 5.69, 20.72], [8.12, 2.49, 19.73], [1.87, 4.68, 19.73], [3.94, 4.64, 19.69], [1.83, 6.75, 19.69], [8.2, 6.79, 19.65], [6.01, 4.6, 19.65]], "relaxed_positions_A": [[1.4, 1.4, 7.42], [8.44, 8.44, 9.45], [1.41, 1.41, 11.46], [0.05, 8.38, 13.42], [1.43, 1.51, 15.42], [8.12, 0.38, 16.99], [1.4, 4.22, 7.42], [8.44, 2.81, 9.45], [1.41, 4.22, 11.46], [0.04, 2.86, 13.4], [1.38, 4.2, 15.48], [0.19, 3.05, 17.84], [1.4, 7.03, 7.42], [8.44, 5.62, 9.45], [1.41, 7.03, 11.46], [0.01, 5.64, 13.48], [1.38, 7.03, 15.53], [8.3, 6.27, 17.79], [4.22, 1.4, 7.42], [2.81, 8.44, 9.45], [4.22, 1.41, 11.46], [2.8, 8.42, 13.51], [4.2, 1.31, 15.46], [2.41, 0.16, 17.63], [4.22, 4.22, 7.42], [2.81, 2.81, 9.45], [4.22, 4.22, 11.46], [2.82, 2.82, 13.49], [4.22, 4.2, 15.54], [3.44, 2.68, 17.77], [4.22, 7.03, 7.42], [2.81, 5.62, 9.45], [4.22, 7.03, 11.46], [2.83, 5.64, 13.55], [4.2, 7.01, 15.93], [2.48, 5.3, 17.64], [7.03, 1.4, 7.42], [5.62, 8.44, 9.45], [7.03, 1.41, 11.46], [5.55, 8.36, 13.44], [7.02, 1.4, 14.97], [5.09, 7.89, 18.56], [7.03, 4.22, 7.42], [5.62, 2.81, 9.45], [7.03, 4.22, 11.46], [5.57, 2.87, 13.42], [7.13, 4.24, 15.4], [6.0, 2.5, 16.98], [7.03, 7.03, 7.42], [5.62, 5.62, 9.45], [7.03, 7.03, 11.46], [5.6, 5.62, 13.51], [6.93, 7.02, 15.46], [5.81, 5.22, 17.64], [0.82, 7.84, 30.92], [6.05, 6.83, 29.93], [4.02, 0.42, 29.93], [6.09, 0.46, 29.89], [3.98, 6.79, 29.89], [1.91, 6.75, 29.85], [3.94, 4.72, 29.85], [2.93, 1.51, 28.87], [3.94, 6.75, 27.88], [6.13, 0.5, 27.88], [8.2, 0.46, 27.84], [6.09, 2.57, 27.84], [4.02, 2.61, 27.8], [1.83, 0.42, 27.8], [5.03, 7.84, 26.81], [1.83, 6.83, 25.82], [4.02, 4.64, 25.82], [1.87, 0.46, 25.79], [3.98, 2.57, 25.79], [6.13, 6.75, 25.75], [3.94, 0.5, 25.75], [2.93, 5.73, 24.76], [3.91, 2.51, 23.8], [1.92, 0.53, 23.79], [4.02, 0.42, 23.74], [6.05, 6.83, 23.74], [4.02, 6.83, 23.73], [6.08, 0.45, 23.65], [5.04, 3.62, 22.78], [6.05, 6.84, 21.74], [4.03, 0.42, 21.74], [6.16, 0.54, 21.64], [3.98, 6.79, 21.66], [1.94, 6.74, 21.75], [8.22, 0.45, 21.59], [2.9, 1.52, 20.73], [4.11, 6.92, 19.69], [6.14, 0.51, 19.58], [8.23, 0.45, 19.52], [6.08, 2.6, 19.51], [3.89, 2.66, 19.55], [1.89, 0.4, 19.44], [5.03, 3.62, 30.92], [1.83, 2.61, 29.93], [8.24, 4.64, 29.93], [1.87, 4.68, 29.89], [8.2, 2.57, 29.89], [6.13, 2.53, 29.85], [8.16, 0.5, 29.85], [7.14, 5.73, 28.87], [8.16, 2.53, 27.88], [1.91, 4.72, 27.88], [3.98, 4.68, 27.84], [1.87, 6.79, 27.84], [8.24, 6.83, 27.8], [6.05, 4.64, 27.8], [0.82, 3.62, 26.81], [6.05, 2.61, 25.82], [8.24, 0.42, 25.82], [6.09, 4.68, 25.79], [8.2, 6.79, 25.79], [1.91, 2.53, 25.75], [8.16, 4.72, 25.75], [7.14, 1.51, 24.76], [8.14, 6.72, 23.79], [6.16, 4.73, 23.79], [8.26, 4.61, 23.72], [1.79, 2.63, 23.72], [8.19, 2.57, 23.63], [1.84, 4.64, 23.71], [0.81, 7.84, 22.78], [1.78, 2.65, 21.7], [8.26, 4.59, 21.7], [1.87, 4.68, 21.61], [8.1, 2.48, 21.52], [6.07, 2.59, 21.59], [3.94, 4.76, 21.76], [7.14, 5.71, 20.73], [8.21, 2.59, 19.53], [2.17, 5.0, 19.44], [4.09, 4.75, 19.79], [1.94, 6.91, 19.78], [8.28, 6.71, 19.56], [6.02, 4.7, 19.45]], "largest_force_eV_per_A": 0.051}, "notes_on_the_results": {"warnings": ["The joined cell has rearranged, moving an atom of Al in Al by 1.3 Å, and another search could end elsewhere."]}, "run_times": ["structure search with the learned potential PET-MAD and D3 (138 atoms): 191 s on 16 vCPUs (Intel Xeon).", "r²SCAN+rVV10 relaxation of a slab in our DFT code, 7 runs (54 to 138 atoms): 41 to 3,986 s each on 16 vCPUs (AMD EPYC, Intel Xeon).", "r²SCAN+rVV10 single point of a slab in our DFT code, 2 runs (138 atoms): 382 to 666 s each on 60 vCPUs (AMD EPYC).", "r²SCAN+rVV10 single point of a slab in our DFT code, 3 runs (54 to 84 atoms): 30 to 404 s each on 16 vCPUs (AMD EPYC, Intel Xeon)."]}